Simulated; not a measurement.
{"formula": "Sr2MgSb2", "space_group": "Cmc2_1", "property": "point defect", "of": {"defect": "Sr on Mg's site"}, "method": {"name": "r²SCAN+rVV10 supercell at one k-point, searched from several starting structures in PBEsol, corrected for its size, and set against HSE06's band edges", "program": "VASP 6.6.1, with our DFT code for the band edges and the permittivity, and pydefect 0.10.1 for the correction"}, "notes": ["Charges from +2 to −2 were calculated, in a supercell of 50 atoms whose images lie 12.2 Å apart. There, at one mean-value k-point, away from Γ, VASP relaxed 15 defect structures with PBEsol, and then, with r²SCAN+rVV10, the best at each charge that the defect held. A relaxation stops, often at its first step in the second functional, once it is predicted to gain under 4 meV more in the first or 8 meV in the second, and that gain is counted. One that runs out of steps may have up to 50 meV left. The size correction (after Kumagai and Oba) uses a static permittivity of 13.9 to 14.4 by axis.", "An electron that might trap itself beside it wasn't sought. Only the nearest neighbours are listed, so longer bonds may be left out.", "The remaining notes are on the crystal's structure and ground state.", "Without spin–orbit coupling, a narrow gap in r²SCAN+rVV10 of a compound of Sb, Te, Hg or Tl can be too wide as well as too narrow.", "With spin–orbit coupling a gap in r²SCAN+rVV10 is usually too narrow, so it needn't be nearer the real one than the gap without."], "structure": {"cell": {"a": 4.766, "b": 17.834, "c": 7.938}, "sites": [["Sr", "4a", 0, 0.0293, 0], ["Sr", "4a", 0, 0.2027, 0.3264], ["Mg", "4a", 0, 0.4051, 0.1545], ["Sb", "4a", 0, 0.1713, 0.7423], ["Sb", "4a", 0, 0.4364, 0.7891]], "relaxed_in": "r²SCAN+rVV10", "starting_structure": "a calculated one, made by putting other elements into a structure from the Materials Project or the Crystallography Open Database and relaxing it with the learned potential PET-OMat"}, "values": {"host_band_gap_eV": 1.36, "stable_charges": [0], "transition_levels": [], "formation_energy_with_fermi_level_at_valence_band_top_eV": {"0": 0.84}, "formation_energy_with_fermi_level_in_mid_gap_eV": 0.84, "growth_for_these_energies": {"favours_the_defect": "most", "chemical_potentials_from_elements_at_0_K_eV": {"Sr": -0.67, "Mg": 0.0}, "in_equilibrium_with": ["solid Sr₃Sb₂ (structure by analogy)"]}, "opposite_growth": {"chemical_potentials_from_elements_at_0_K_eV": {"Sr": -0.96, "Mg": 0.0}, "in_equilibrium_with": ["solid SrMg₂Sb₂ from the Materials Project"], "adds_to_formation_energy_eV": 0.29}}, "ground_state": {"method": "r²SCAN+rVV10", "program": "our DFT code", "energy_above_hull_meV_per_atom": 0, "magnetic_order": "none"}, "notes_on_the_results": {"notes": ["Aligned by the mean electrostatic potential, HSE06's valence-band top lies 0.17 eV below r²SCAN+rVV10's, and its conduction-band bottom 0.05 eV above r²SCAN+rVV10's, whose gap is 1.15 eV with the supercell's settings. These values leave out spin–orbit coupling, which narrows the ground state's gap by 0.16 eV. Unless it is said below, a deep level stays put while those edges move, so its depth changes by that edge's shift.", "The defect is neutral at every Fermi level, with no level in the gap.", "At a charge of 0, it has 4 Sb at 3.06 to 3.21 Å and 2 Sr at 3.65 Å, where Mg had 4 Sb at 2.83 to 3.02 Å and 2 Sr at 3.48 Å."], "on_the_method": {"known_error": "This sort of defect wasn't checked systematically, but donors' levels deeper than 0.1 eV were 0.4 eV from measured ones on average, and anion vacancies' 0.6 eV; formation energies were 0.5 eV off for Schottky and Frenkel pairs, nearly all in halides, and a like calculation of neutral oxygen vacancies was 0.8 eV off."}}, "run_times": {"this_property": ["Our DFT code, r²SCAN single point, 2 runs (10 atoms): 13 s (36 k-points) and 25 s (144 k-points) on 4 vCPUs (AMD EPYC).", "Our DFT code, r²SCAN single point with band energies, 3 runs (10 atoms, 36 k-points): from 17 s (bands at 11 k-points) to 43 s (bands at 62 k-points) on 4 vCPUs (AMD EPYC), summing to 80 s.", "Our DFT code, HSE06 single point with band energies (10 atoms, 48 k-points, bands at 2 k-points): 97 s on 16 vCPUs (Intel Xeon).", "Our DFT code, r²SCAN single point with band energies (10 atoms, 72 k-points, bands at 4 k-points): 14 s on 4 vCPUs (Intel Xeon).", "Our DFT code, r²SCAN DFPT Γ-point phonons, permittivity and Born charges with their ground state (10 atoms, 80 k-points, 270-point k-mesh for the density and further k-points of its own for the field's response): 3.3 min on 16 vCPUs (Intel Xeon).", "pydefect, finite-size charge corrections, 12 runs: 2 to 4 s each on 4 vCPUs, summing to 33 s.", "Its runs, timed or not, include those on the perfect crystal, and any on an element, but not those behind its hull of competing phases."]}}